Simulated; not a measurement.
{"molecule": "CH4", "what": "How methane ionises, takes up an electron and breaks into ions, in the gas", "formula": "CH4", "about": "Each species is calculated as one molecule in vacuum, in its lowest form found. Molecules are chosen to fill series, and some have never been made.", "series": ["The ions of alkanes, in the gas", "The ions of MH4, in the gas", "The ions of CH3X, in the gas", "The ions of CX4, in the gas", "The ions of CHₙ, in the gas", "The ions of CH₄₋ₙFₙ, in the gas", "The ions of CH₄₋ₙClₙ, in the gas", "The ions of CH₄₋ₙBrₙ, in the gas", "The ions of CH₄₋ₙIₙ, in the gas", "Ions by the loss of H from alkanes, in the gas", "Ions by the loss of H from MH4, in the gas", "Ions by the loss of H from CH3X, in the gas", "Ions by the loss of X from CH3X, in the gas", "Ions by the loss of X from CX4, in the gas", "Ions by the loss of H from CHₙ, in the gas", "Ions by the loss of H from CH₄₋ₙFₙ, in the gas", "Ions by the loss of H from CH₄₋ₙClₙ, in the gas", "Ions by the loss of H from CH₄₋ₙBrₙ, in the gas", "Ions by the loss of H from CH₄₋ₙIₙ, in the gas"], "method": {"program": "PySCF 2.15.1, with density fitting. Our own code converges most of its orbitals, by direct minimisation, moves the atoms, and does some of its sums in a faster order.", "structures": "Relaxed in ωB97X-D3(BJ) and def2-TZVP (def2-SVP on C and H past 12 atoms), with core potentials beyond Kr, and with diffuse s and p functions for an anion. Differences of its forces gave the harmonic vibrations. Hirshfeld's charges and spins rest on spherical, spin-restricted Hartree–Fock atoms in their ground configurations, with fractional fillings.", "search": "A neutral's shapes, conformers and spins were searched with the learned potential OrbMol-v2, and then with DFT. Each ion was relaxed in its likely spins, first in def2-SVP, from the neutral's structure, from forms that the potential proposed and, with up to 8 atoms, from stretched and bent ones. It's the lowest form that any start reached, even if its bonds changed. Other isomers weren't searched for, and may lie lower.", "energies": "Differences of single points on those structures, with all electrons and scalar relativity (X2C), in x2c-TZVPPall with diffuse s, p and d functions (on H, x2c-TZVPall with a diffuse s). Each electronic state is the lowest found in ωB97X-D3(BJ), and the other methods start from it. Open shells are unrestricted, and so is a singlet where that was found to lower it. The main method is ωB97M-V, whose VV10 term is added after convergence, and B2GP-PLYP is a double hybrid. Each species has the spin that is lowest in ωB97M-V, unless all three other functionals put another lower. PBE0, and r²SCAN more so, tend to spread a hole or an extra electron too widely, which makes such ions too stable. An anion counts only if it holds its electron, in ωB97M-V and at its own structure, since the energy of one that doesn't depends on the basis.", "CCSD(T)": "On BHandHLYP's determinant of the same state, in x2c-QZVPPall with diffuse s to f functions (on H, x2c-TZVPPall with diffuse s and p). The empty orbitals are cut to the natural ones with fillings over about 10⁻⁴, and MP2 adds the rest. The valence is correlated, with the outer core of groups 1 to 12 and the filled d shell of groups 13 and 14. It isn't extrapolated to a complete basis.", "shared_terms": "Every method's value includes the same spin–orbit shift, from two-component X2C with Boettger's screening, in a split-valence basis, with 30% exact and 70% non-collinear Slater exchange, whose spin part is scaled where a transition metal's spin would otherwise change. In tests that scaling itself lowered a state by up to 0.14 eV (2% of an ionisation energy), and which states had it isn't recorded. The shift can also miss much of a degenerate level's lowering, which matters most in small radicals of heavy metals. Adiabatic values and thresholds are for 0 K, with the same unscaled zero-point energies. Vertical ones have none. An affinity is positive where the anion lies below the neutral.", "neutrals_whose_search_was_refined_in_PBE0-D3(BJ)_in_dft": ["CH4", "CH3"]}, "checks_against_measurements": ["On 58 measured vertical ionisation energies of main-group molecules (all closed-shell, and mostly halides, hydrides and organics), ωB97M-V is off by a mean of 0.14 eV (1.3%), which passes the limit of 3% that was set beforehand, as do its trends. Its mean signed error is -0.7%, and its largest is 0.64 eV. Its differences between related molecules are 8% off, and 123 of the 123 that are clearly not zero have the right sign. The other methods' mean errors are PBE0-D3(BJ) 2.6% on 58, r²SCAN-D4 3.9% on 58, B2GP-PLYP-D3(BJ) 1.5% on 58, CCSD(T) 0.8% on 57.", "On 34 measured adiabatic ionisation energies of main-group molecules (mostly small hydrides, halides and alkyls, and none of Ga, In, Sn or Zn), ωB97M-V is off by a mean of 0.16 eV (1.6%), which passes the limit of 3% that was set beforehand, as do its trends. Its mean signed error is -1.5%, and its largest is 0.49 eV. Its differences between related molecules are 6% off, and 62 of the 63 that are clearly not zero have the right sign. The other methods' mean errors are PBE0-D3(BJ) 2.0% on 52, r²SCAN-D4 2.6% on 52, B2GP-PLYP-D3(BJ) 1.4% on 52, CCSD(T) 0.7% on 52. Cases that ωB97M-V was probably fitted to don't count for it.", "On 16 measured thresholds of dissociative ionisation (of halomethanes, three hydrides and three carbonyls), ωB97M-V is off by a mean of 0.25 eV (2.1%), which passes the limit of 3% that was set beforehand, as do its trends. Its mean signed error is -2.1%, and its largest is 0.86 eV. Its differences between related molecules are 8% off, and 20 of the 21 that are clearly not zero have the right sign. The other methods' mean errors are PBE0-D3(BJ) 0.8% on 16, r²SCAN-D4 2.1% on 16, B2GP-PLYP-D3(BJ) 4.0% on 16, CCSD(T) 1.0% on 14.", "Vertical affinities and the other thresholds have no check of their own."], "check_of_the_search": "120 of these molecules, of up to 25 atoms, were drawn at random and calculated again from other starts, with twice the search. Of 63 main-group ones, 59 kept their ionisation energies and adiabatic affinity within 0.05 eV (about 0.5% of an ionisation energy), and in 1 a value changed by over 0.2 eV or only one search found the ion. Of 57 with a transition metal, 54 kept their ionisation energies and adiabatic affinity within 0.05 eV (about 0.5% of an ionisation energy), and in none a value changed by over 0.2 eV or only one search found the ion.", "check_in_a_second_code": "Psi4 1.11 repeated ωB97M-V's single points for 56 small molecules drawn at random, from its own first guess and with no search for the electronic state. Of 99 adiabatic ionisation energies and affinities, 88 agree within 0.02 eV (about 0.2% of an ionisation energy, or 1% of an affinity), and 9 differ by over 0.1 eV. In 8 of those Psi4's total energies are the higher, as they would be if it stopped in a higher state. The median difference is 0.3 meV. ", "ionisation": {"vertical_ionisation_energy": {"eV": {"ωB97M-V": 14.16, "PBE0-D3(BJ)": 14.07, "r²SCAN-D4": 13.98, "B2GP-PLYP-D3(BJ)": 14.24, "CCSD(T)": 14.37}, "agreement": "They agree on its sign, and span 0.39 eV (3% of ωB97M-V's).", "of_which_eV": {"spin–orbit": 0.0}}, "adiabatic_ionisation_energy": {"eV": {"ωB97M-V": 12.47, "PBE0-D3(BJ)": 12.38, "r²SCAN-D4": 12.32, "B2GP-PLYP-D3(BJ)": 12.48, "CCSD(T)": 12.56}, "agreement": "They agree on its sign, and span 0.24 eV (2% of ωB97M-V's).", "of_which_eV": {"zero-point": -0.2, "spin–orbit": 0.0}}, "the_ion's_relaxation_from_the_neutral's_structure_in_ωB97M-V_eV": -1.49, "the_orbital_that_is_emptied_in_ωB97M-V": {"percent_on": {"C 2p": 57, "H 1s": 39, "beyond the free atoms' filled and partly filled shells": 4}, "rms_radius_Å": 1.2, "without_that_electron_it_is_a": "doublet"}}, "attachment": {"notes": ["At the neutral's structure, CH4⁻ isn't bound in these calculations, so no vertical affinity is given.", "No form of CH4⁻ was found that holds its electron and lies less than 1 eV above CH4, in ωB97X-D3(BJ) and without zero-point energy."]}, "breaking": {"a_threshold_is": "The least energy that an electron has to bring, for two parts at rest in their lowest forms. An ion can appear later than that, since no barrier or rate of breaking is calculated, and attachment happens only at the molecule's resonances, which aren't calculated either. A negative threshold means that the step gives out energy. To break a bond into neutrals or an ion pair, an electron usually has to excite the molecule first, which can take several eV more than the energy given. Only the breaks that are listed were calculated, and another, such as one within a ligand or the loss of H2 or HX, may need less.", "breaks": [{"parts": [{"species": "CH3", "name": "methyl radical", "spins": {"CH3": "doublet", "CH3⁺": "singlet", "CH3⁻": "singlet"}, "in_ωB97M-V_eV": {"adiabatic ionisation energy": 9.74, "adiabatic electron affinity": 0.05}}, {"species": "H", "name": "hydrogen atom", "spins": {"H": "doublet", "H⁺": "singlet", "H⁻": "singlet"}, "in_ωB97M-V_eV": {"adiabatic ionisation energy": 13.45, "adiabatic electron affinity": 0.76}}], "thresholds": [{"bond dissociation energy at 0 K": "CH4 → CH3 + H", "eV": {"ωB97M-V": 4.46, "PBE0-D3(BJ)": 4.33, "r²SCAN-D4": 4.25, "B2GP-PLYP-D3(BJ)": 4.36, "CCSD(T)": 4.44}, "agreement": "They agree on its sign, and span 0.21 eV (5% of ωB97M-V's).", "of_which_eV": {"zero-point": -0.41, "spin–orbit": 0.0}}, {"dissociative ionisation": "e⁻ + CH4 → CH3⁺ + H + 2 e⁻", "eV": {"ωB97M-V": 14.19, "PBE0-D3(BJ)": 14.32, "r²SCAN-D4": 14.4, "B2GP-PLYP-D3(BJ)": 14.14, "CCSD(T)": 14.24}, "agreement": "They agree on its sign, and span 0.26 eV (2% of ωB97M-V's).", "of_which_eV": {"zero-point": -0.37, "spin–orbit": 0.0}, "dissociation_energy_of_CH4⁺_into_these_in_ωB97M-V_eV": 1.72}, {"dissociative ionisation": "e⁻ + CH4 → CH3 + H⁺ + 2 e⁻", "eV": {"ωB97M-V": 17.91, "PBE0-D3(BJ)": 17.96, "r²SCAN-D4": 17.86, "B2GP-PLYP-D3(BJ)": 17.94, "CCSD(T)": 18.04}, "agreement": "They agree on its sign, and span 0.18 eV (1% of ωB97M-V's).", "of_which_eV": {"zero-point": -0.41, "spin–orbit": 0.0}, "dissociation_energy_of_CH4⁺_into_these_in_ωB97M-V_eV": 5.44}, {"dissociative attachment": "e⁻ + CH4 → CH3⁻ + H", "eV": {"ωB97M-V": 4.4, "PBE0-D3(BJ)": 4.4, "r²SCAN-D4": 4.38, "B2GP-PLYP-D3(BJ)": 4.41, "CCSD(T)": 4.38}, "agreement": "They agree on its sign, and span 0.03 eV (1% of ωB97M-V's).", "of_which_eV": {"zero-point": -0.44, "spin–orbit": 0.0}}, {"dissociative attachment": "e⁻ + CH4 → CH3 + H⁻", "eV": {"ωB97M-V": 3.69, "PBE0-D3(BJ)": 3.74, "r²SCAN-D4": 3.57, "B2GP-PLYP-D3(BJ)": 3.85, "CCSD(T)": 3.71}, "agreement": "They agree on its sign, and span 0.28 eV (8% of ωB97M-V's).", "of_which_eV": {"zero-point": -0.41, "spin–orbit": 0.0}}, {"ion pair": "e⁻ + CH4 → CH3⁺ + H⁻ + e⁻", "eV": {"ωB97M-V": 13.43, "PBE0-D3(BJ)": 13.73, "r²SCAN-D4": 13.73, "B2GP-PLYP-D3(BJ)": 13.63, "CCSD(T)": 13.52}, "agreement": "They agree on its sign, and span 0.30 eV (2% of ωB97M-V's).", "of_which_eV": {"zero-point": -0.37, "spin–orbit": 0.0}}]}], "notes": ["In ωB97M-V the lowest dissociative ionisation here is e⁻ + CH4 → CH3⁺ + H + 2 e⁻, at 14.19 eV. It's the lowest in the other methods too.", "In ωB97M-V the lowest dissociative attachment here is e⁻ + CH4 → CH3 + H⁻, at 3.69 eV. It's the lowest in the other methods too."]}, "structures": [{"species": "CH4", "spin": "singlet", "in_ωB97X-D3(BJ)": {"parts": [{"part": "C", "count": 1, "Hirshfeld_charge_e": -0.16}, {"part": "H", "count": 4, "distances_Å": {"C–H": 1.091}, "Hirshfeld_charge_e": 0.04}], "angles_degrees": {"H–C–H": [109]}, "zero_point_energy_eV": 1.223, "harmonic_wavenumbers_cm⁻¹": "1344 1344 1344 1562 1562 3054 3170 3170 3171", "atoms_Å": "C 0.000 0.000 0.000; H 1.073 0.178 -0.076; H -0.387 -0.312 -0.971; H -0.500 0.918 0.312; H -0.187 -0.784 0.735"}}, {"species": "CH4⁺", "spin": "doublet", "⟨S²⟩_in_ωB97M-V": 0.75, "starts_relaxed": {"by the learned potential": 20, "by DFT": 9}, "in_ωB97X-D3(BJ)": {"parts": [{"part": "C", "count": 1, "Hirshfeld_charge_e": 0.2, "Hirshfeld_spin": 0.63}, {"part": "H", "count": 2, "distances_Å": {"C–H": 1.085}, "Hirshfeld_charge_e": 0.15, "Hirshfeld_spin": 0.03}, {"part": "H", "count": 2, "distances_Å": {"C–H": 1.188}, "Hirshfeld_charge_e": 0.24, "Hirshfeld_spin": 0.16}], "angles_degrees": {"H–C–H": [57, 114, 125]}, "zero_point_energy_eV": 1.019, "harmonic_wavenumbers_cm⁻¹": "154 920 1179 1299 1563 2272 2574 3174 3310", "atoms_Å": "C 0.000 0.000 0.000; H 1.068 0.178 0.071; H -0.515 -0.296 -0.908; H -0.650 0.667 0.737; H -0.495 -0.421 0.994"}}], "run_times": ["ωB97X-D3(BJ) relaxations of a neutral species, with its vibrations, and its single points in four functionals and with spin–orbit coupling, and its ions at that structure, its Hartree–Fock orbitals and its dipole in small fields, in PySCF, 3 runs (1 to 5 atoms): 6 to 35 s each on 4 vCPUs (AMD EPYC).", "CCSD(T) in a quadruple-zeta basis, in PySCF, 8 runs (1 to 5 atoms): 4 to 14 s each on 4 vCPUs (AMD EPYC).", "search over the ions' shapes, conformers and spins, with the learned potential OrbMol-v2, 2 runs (4 to 5 atoms): 18 to 24 s each on 4 vCPUs (AMD EPYC).", "ωB97X-D3(BJ) relaxations of a cation, with its vibrations, and its single points in four functionals and with spin–orbit coupling, in PySCF, 3 runs (1 to 5 atoms): 4 to 56 s each on 4 vCPUs (AMD EPYC).", "ωB97X-D3(BJ) relaxations of an anion, in PySCF (5 atoms): 16 s on 4 vCPUs (AMD EPYC).", "ωB97X-D3(BJ) relaxations of an anion, with its vibrations, and its single points in four functionals and with spin–orbit coupling, in PySCF, 2 runs (1 to 4 atoms): 4 to 29 s each on 4 vCPUs (AMD EPYC)."]}